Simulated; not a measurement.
{"formula": "LiBaB3S6", "space_group": "Cc", "property": "Seebeck coefficient against doping and temperature", "of": {"carriers": "electrons"}, "method": {"name": "Boltzmann equation at a constant relaxation time, on r²SCAN's bands with spin–orbit coupling", "program": "The DFT code and BoltzTraP2 26.3.1", "known_error": "In our only tests with gaps over 1 eV in r²SCAN, on three oxides and TiCoSb, whose gaps reach 2.2 eV, it fell short of all 14 measured coefficients, typically by a third."}, "notes": ["BoltzTraP2 interpolated the bands from 127 k-points that symmetry leaves distinct, and misses further points near the edges by about 2 meV.", "Each mass is that of one parabolic band with as many electrons and the same conductivity or Seebeck coefficient.", "The values without an axis are for grains of all orientations side by side. In so low a symmetry the axes are the conductivity's principal ones, which are found anew at each doping and temperature.", "While one sign of carrier conducts, the coefficient depends on how the relaxation time changes with energy, and not on its length. The second set of values has scattering in proportion to the density of states, which in doped crystals missed measurements by more, nearly always falling short, and sometimes had the wrong sign.", "The highest power factor is sought among the dopings of 10¹⁷ to 10²¹ per cm³ that give the coefficient the carriers' own sign, and leave the Fermi level within 0.5 eV of the gap.", "Doping only moves the Fermi level in the static crystal's bands, which is crude at 10²¹ per cm³. Phonon drag and polarons are left out, and whether the crystal can be so doped or so heated isn't calculated.", "The remaining notes are on the crystal's structure and ground state.", "The gap in r²SCAN is typically 20 to 30% too narrow, by our tests."], "structure": {"cell": {"a": 15.182, "b": 8.879, "c": 8.284, "beta": 117.45}, "sites": [["Li", "4a", 0, 0.1007, 0], ["Ba", "4a", 0.1577, 0.379, 0.4544], ["B", "4a", 0.1973, 0.042, 0.8814], ["B", "4a", 0.3281, 0.315, 0.9048], ["B", "4a", 0.417, 0.0003, 0.98], ["S", "4a", 0.0209, 0.3819, 0.0247], ["S", "4a", 0.0822, 0.0375, 0.3443], ["S", "4a", 0.2061, 0.2466, 0.8654], ["S", "4a", 0.2982, 0.0888, 0.4245], ["S", "4a", 0.3279, 0.4921, 0.3475], ["S", "4a", 0.4404, 0.202, 0.9879]], "relaxed_in": "r²SCAN", "starting_structure": "a measured one from the Crystallography Open Database"}, "values": {"net_doping_per_cm3": [1e+18, 1e+19, 1e+20, 1e+21], "seebeck_coefficient_microvolt_per_K": {"300 K": [-663, -465, -268, -78], "600 K": [-716, -518, -319, -119], "900 K": [-744, -546, -347, -145]}, "seebeck_coefficient_with_scattering_by_density_of_states_microvolt_per_K": {"300 K": [-612, -414, -220, -52], "600 K": [-689, -490, -293, -100], "900 K": [-726, -528, -329, -131]}, "seebeck_coefficient_by_axis_microvolt_per_K": {"best conducting": {"300 K": [-657, -458, -261, -66], "600 K": [-704, -506, -306, -102], "900 K": [-732, -534, -335, -152]}, "second": {"300 K": [-667, -469, -273, -95], "600 K": [-728, -529, -331, -131], "900 K": [-752, -554, -355, -133]}, "third": {"300 K": [-669, -471, -273, -76], "600 K": [-722, -524, -326, -129], "900 K": [-752, -553, -355, -155]}}, "conductivity_over_relaxation_time_1e18_per_ohm_m_s": {"300 K": [0.012, 0.12, 1.2, 8.2], "600 K": [0.0072, 0.071, 0.7, 5.4], "900 K": [0.0049, 0.049, 0.48, 3.9]}, "conductivity_over_relaxation_time_by_axis_1e18_per_ohm_m_s": {"best conducting": {"300 K": [0.017, 0.17, 1.6, 11], "600 K": [0.0092, 0.092, 0.9, 6.6], "900 K": [0.006, 0.059, 0.58, 4.8]}, "second": {"300 K": [0.013, 0.12, 1.2, 9.1], "600 K": [0.008, 0.08, 0.79, 6.5], "900 K": [0.0057, 0.057, 0.56, 4.6]}, "third": {"300 K": [0.0067, 0.067, 0.65, 4.6], "600 K": [0.0042, 0.042, 0.41, 3.2], "900 K": [0.0029, 0.029, 0.29, 2.4]}}, "fermi_level_above_the_conduction_band_bottom_eV": {"300 K": [-0.14, -0.08, -0.02, 0.06], "600 K": [-0.35, -0.23, -0.11, 0.03], "900 K": [-0.56, -0.38, -0.21, -0.01]}, "conductivity_mass_in_electron_masses": {"300 K": [2.4, 2.4, 2.4, 3.5], "600 K": [3.9, 3.9, 4.0, 5.2], "900 K": [5.8, 5.8, 5.9, 7.2]}, "seebeck_mass_in_electron_masses": {"300 K": [3.7, 3.7, 3.6, 2.7], "600 K": [2.8, 2.8, 2.8, 2.2], "900 K": [2.3, 2.3, 2.3, 1.9]}, "highest_power_factor_over_relaxation_time_1e10_W_per_m_K2_s": {"300 K": 9.9, "600 K": 10, "900 K": 9.4}, "doping_at_that_power_factor_per_cm3": {"300 K": 3e+20, "600 K": 4e+20, "900 K": 5e+20}, "seebeck_coefficient_at_that_power_factor_microvolt_per_K": {"300 K": -184, "600 K": -196, "900 K": -200}, "gap_of_these_bands_eV": 3.14}, "ground_state": {"method": "r²SCAN", "program": "dft", "energy_above_hull_meV_per_atom": 0, "magnetic_order": "none"}, "notes_on_the_results": {"notes": ["The bands have a gap of 3.14 eV, against a gap of 3.14 eV without spin–orbit coupling.", "Within 0.3 eV of their bottom, the conduction bands have minima at a point near k = (0.56, 0.31, −0.25) (4 valleys) and at a point near k = (1, 0.29, −0.5) (2 valleys, in one spin–orbit branch, 0.09 eV higher). Here k is in the reciprocal axes of the conventional cell. Valleys with a barrier of under 15 meV between them count as one. Where the coupling parts the spins, a valley that is named for a point may lie beside it."]}, "run_times": {"this_property": ["r²SCAN+SOC single point with band energies, 2 runs (22 atoms, 24 k-points): 34 s (bands at 30 k-points) and 2.1 min (bands at 137 k-points) on 16 vCPUs (AMD EPYC).", "BoltzTraP2, band interpolation and Boltzmann transport (22 atoms, 34 bands, 127 irreducible k-points): 7 s on 4 vCPUs (Intel Xeon).", "BoltzTraP2, band interpolation and search for valleys (22 atoms, 34 bands, 127 irreducible k-points): 2 s on 4 vCPUs (Intel Xeon).", "Together these used 44 vCPU-minutes."]}}